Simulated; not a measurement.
{"formula": "BaMnGa2Ge", "space_group": "P4/mmm", "property": "magnetic ground state among collinear orders", "method": {"name": "r²SCAN", "program": "dft", "known_error": "On metals of V to Ni other than oxides and halides in our tests, it told rightly whether a magnet has a net moment or is an antiferromagnet in 82 of 96, made strong magnets' net moments 14% too large on average, and gave moments to 13 of 22 that have no magnetic order. Its competing phases and elements may have used any of our builds. Put on one zero, their energies agreed within 0.13 meV per atom in nine of ten, but about one magnetic run in fifty ended in another state."}, "notes": ["The moments are spins alone, and a site's is that within a sphere whose radius is about 0.4 of its atom's shortest bond.", "Plain r²SCAN's moments in the antiferromagnetic metals that we tested were about right where the measured ones are large, but 1 to 2 μB too high where those are about 2 μB or less. Plain r²SCAN also gives moments, small or large, to many metals that have no magnetic order."], "caution": "Some of these results are doubtful; see the notes after them.", "values": {"magnetic_order": "antiferromagnetic", "kind_of_order_is_decided_in_this_method": true, "net_moment_μB_per_formula_unit": 0.0, "site_moments_μB": {"Mn": [2.5, -2.5]}, "list_of_orders": [{"order": "the ground state's order (spins opposed in all of the Mn–Mn pairs at 4.76 Å and all at 4.82 Å)", "energy_meV_per_magnetic_atom": -307}, {"order": "spins opposed in none of the Mn–Mn pairs at 4.76 Å and all at 4.82 Å", "energy_meV_per_magnetic_atom": -132}, {"order": "spins opposed in all of the Mn–Mn pairs at 4.76 Å and none at 4.82 Å", "energy_meV_per_magnetic_atom": -85}, {"order": "spins opposed in none of the Mn–Mn pairs at 4.76 Å and half at 4.82 Å", "energy_meV_per_magnetic_atom": -41}, {"order": "parallel spins", "energy_meV_per_magnetic_atom": 0}]}, "structure": {"cell": {"a": 4.819, "c": 4.758}, "sites": [["Ba", "1a", 0, 0, 0], ["Mn", "1d", 0.5, 0.5, 0.5], ["Ga", "2e", 0, 0.5, 0.5], ["Ge", "1c", 0.5, 0.5, 0]], "relaxed_in": "r²SCAN", "starting_structure": "a calculated one from the Alexandria database"}, "ground_state": {"method": "r²SCAN", "program": "dft", "energy_above_hull_meV_per_atom": 161}, "notes_on_the_results": {"notes": ["By their coarse meshes of k-points, the list's energies can be several meV off.", "Spins are opposed in all of the Mn–Mn pairs at 4.76 Å and in all at 4.82 Å. The spins form alternating (111) layers, 2.8 Å apart.", "This is the lowest state found from 16 collinear starts. The list's distances and energies, per Mn, are from rougher runs with fewer k-points, on one structure close to the final one. With the two compared states relaxed and with the full k-points, this state lies 302 meV per Mn below parallel spins."]}}